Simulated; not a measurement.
{"material": "amorphous SiO₂/largely crystalline HfO₂ with an oxide layer of 75% Sr and 25% Tc", "family": "dipole layers between amorphous silica and largely crystalline hafnia", "design": {"dopant": "Tc", "codopant": "Sr", "share": 75}, "added_cations_1e14_per_cm2": {"Sr": 5.44, "Tc": 1.81}, "method": "Learned potentials made this structure. NEP89 quenched the two films, and PET-MAD relaxed them, and then, with every mass set to 25 u, melted the middle of the stack at 5000 K, held it at 3200 K for 4.5 ps, cooled it to 1400 K in 9 ps and then to 100 K, and relaxed it. r²SCAN at 500 eV (PAW, Γ point, dipole correction) then relaxed it for up to 12 steps, towards 0.12 eV/Å. Atoms tagged 0 stayed where the potentials put them, and those tagged 2 moved as one body. The undoped stacks' and crystalline oxides' values were calculated beforehand in the DFT code, with the same PAW files. A threshold shift is the vacuum step of a blank, which is the same stack with a layer of HfO₂, less this stack's. In trials with Tc alone, no chain of bonds joined the silica to the hafnia in 8 of 11 cells. The shift of such a cell is that of two separate faces with the oxide between them, and not of a bonded gate stack.", "check_against_measurements": "This method missed its check: for six elements, differences between mean shifts were 0.32 V off, where 0.25 was allowed and predicting no change gives 0.44. That supports a large change's direction, and not its size. The other quantities are unchecked. Measured with Sr alone, in other stacks: the most negative of five caps of unknown dose (Kirsch et al., Applied Physics Letters, 2008), whose shifts were 0.25 to 0.6 V in size (Sivasubramani et al., VLSI Symposium 2007). No measured shift was compared for Tc.", "limits": "There is no silicon channel, gate metal or fixed charge, and the layer was put at the interface by hand. The potentials have no explicit long-range electrostatics. PET-MAD's energies favour large dipoles more than r²SCAN's do, so it probably exaggerates differences between layers. The slab's free faces can set its gap. The melt's height is fixed by an assumed volume for each oxide, which the added thickness mostly repeats.", "note": "This is one small glass. Its step scatters from glass to glass by 0.6 to 1.2 V, depending on the layer, so only the mean of many is a prediction. A state's shares are as the DFT code divides it among the atoms, and another division would give other shares.", "zero_of_the_shifts": "The blank only adds HfO₂ to HfO₂, which should shift nothing, yet its vacuum step lies 0.26 ± 0.05 V from that of the stack with no layer, for an unknown cause. So the zero of these shifts is unsure by about that much, and those from the blank were mostly more negative than the measured ones.", "threshold_shift_of_all_cells_V": {"mean": -0.883, "standard_error": 0.09, "cells": 110, "mean_from_the_stack_with_no_layer": -0.602}, "r2SCAN": {"vacuum_step_hafnia_less_silica_eV": -0.652, "slab_gap_eV": 1.065, "highest_filled_state_shares": {"Si": 0.0, "O": 0.94, "Hf": 0.03, "Sr": 0.02, "Tc": 0.0}, "lowest_empty_state_shares": {"Si": 0.0, "O": 0.47, "Hf": 0.0, "Sr": 0.02, "Tc": 0.51}, "threshold_shift_V": -0.964, "largest_force_left_eV_per_angstrom": 0.09, "dopants": {"Sr": {"effective_coordination_number": 5.45, "oxygen_bond_angstrom": 2.53, "share_of_its_oxygens_on_Si": 0.28, "share_of_its_oxygens_on_Hf": 0.72}, "Tc": {"effective_coordination_number": 4.08, "oxygen_bond_angstrom": 1.744, "share_of_its_oxygens_on_Si": 0.0, "share_of_its_oxygens_on_Hf": 0.38}}, "Si_O_Si_bridges": 44, "oxygens_on_one_Si": 8, "O_O_bonds": 0}, "structure_from_the_learned_potentials": {"cell_angstrom": [10.5, 10.5, 30.0], "elements": "Si O Si O O O O O O Si O O O O Si Si O Si O Si O O O O Si O Si Si O O Si O O Si Si Si O O O Si O Si O O O Si Si Si Si O O O O O O O O O O O Si Si O O Si O O Si O O O O Hf O O O O O O O O O O O Hf Hf Hf O Hf O O O O O Hf Hf O O Hf O Hf O O O Hf O O O O Hf Hf O O Hf O O O O Hf Hf O O Hf Hf O O Hf O O Hf O O O Hf Hf O O O Hf O Hf O Hf O O Sr Sr O O O O Tc O O Tc O Sr Sr O O O Sr O Sr O", "tags": "111010101100101011100001100001100000100110101101111001101110001000011100111121222112111212221112212122221211222122212111211211122111122112212222111111111111111111111", "positions_angstrom": [[4.925, 9.6, 11.567], [10.485, 0.916, 10.459], [2.318, 8.638, 11.651], [9.895, 1.526, 6.366], [5.704, 3.392, 18.392], [2.95, 8.216, 5.644], [3.756, 8.811, 12.451], [3.954, 6.67, 9.069], [7.841, 1.337, 12.798], [9.072, 1.479, 13.956], [7.539, 0.433, 5.598], [5.524, 9.154, 5.569], [1.448, 7.276, 11.878], [8.316, 4.594, 8.01], [7.726, 10.462, 11.829], [4.426, 3.384, 8.892], [3.905, 2.233, 12.965], [7.232, 4.608, 9.206], [2.168, 2.197, 10.723], [0.412, 2.685, 6.909], [1.203, 8.597, 7.555], [1.874, 0.763, 8.533], [1.94, 2.366, 6.493], [7.309, 6.003, 10.121], [8.198, 5.219, 11.325], [10.326, 4.081, 6.344], [7.068, 9.426, 6.039], [8.041, 10.284, 8.639], [0.317, 2.795, 8.538], [5.27, 8.667, 10.285], [0.045, 0.211, 11.917], [9.375, 7.399, 7.59], [2.1, 6.208, 7.138], [9.219, 7.242, 5.972], [4.06, 9.236, 6.299], [2.875, 1.327, 7.343], [10.463, 1.32, 13.099], [3.12, 4.274, 8.564], [8.546, 5.795, 5.647], [6.013, 2.095, 17.398], [6.327, 9.818, 12.365], [1.636, 7.568, 6.366], [9.192, 9.788, 12.096], [5.764, 4.244, 8.539], [7.901, 3.772, 10.494], [3.676, 1.989, 11.402], [8.265, 1.59, 6.475], [4.069, 8.262, 9.288], [0.468, 6.684, 10.681], [4.577, 3.015, 10.474], [7.608, 10.43, 10.202], [0.289, 7.352, 5.439], [3.415, 0.221, 6.3], [9.756, 5.787, 11.256], [2.7, 8.728, 10.067], [9.588, 9.929, 8.303], [6.803, 5.277, 15.38], [4.264, 0.484, 11.056], [10.338, 9.85, 17.397], [7.849, 1.303, 8.053], [10.303, 8.498, 8.353], [2.657, 5.803, 8.613], [1.426, 5.871, 9.669], [7.112, 9.356, 7.671], [8.732, 4.411, 6.466], [4.313, 8.902, 7.85], [8.168, 8.371, 5.438], [1.08, 1.739, 9.577], [1.402, 9.878, 12.139], [10.412, 8.002, 9.892], [4.19, 2.051, 7.989], [7.878, 3.098, 5.973], [9.631, 1.275, 16.855], [4.317, 3.292, 20.648], [9.666, 1.035, 18.94], [7.623, 0.754, 20.897], [0.705, 4.268, 24.561], [0.505, 3.268, 20.29], [4.207, 4.269, 24.561], [0.706, 9.518, 24.562], [9.458, 1.859, 22.552], [7.851, 8.312, 20.197], [9.894, 3.542, 17.538], [7.707, 9.516, 24.561], [9.33, 2.147, 20.543], [4.195, 4.759, 19.201], [5.96, 7.383, 20.319], [4.208, 9.517, 24.561], [2.393, 7.403, 20.42], [5.957, 9.834, 22.742], [5.955, 1.861, 22.552], [9.458, 9.834, 22.741], [7.64, 7.565, 13.79], [9.045, 2.923, 14.705], [0.177, 3.846, 15.707], [2.456, 8.367, 24.132], [4.203, 7.077, 24.499], [3.987, 5.019, 16.825], [9.458, 3.117, 24.134], [9.831, 6.195, 18.68], [4.207, 5.702, 23.031], [7.709, 4.268, 24.562], [7.709, 7.075, 24.502], [4.208, 1.827, 24.509], [9.371, 7.066, 20.476], [2.456, 4.586, 22.743], [4.007, 9.781, 16.895], [5.738, 8.708, 18.691], [9.458, 4.581, 22.739], [5.957, 3.117, 24.135], [9.458, 8.366, 24.133], [7.619, 1.823, 17.249], [0.707, 7.075, 24.506], [4.208, 0.455, 23.036], [2.451, 7.113, 22.548], [2.557, 3.535, 18.855], [0.708, 1.826, 24.507], [4.131, 8.474, 20.539], [0.79, 10.118, 19.225], [0.867, 4.754, 18.908], [2.459, 1.864, 22.554], [7.709, 3.203, 20.198], [5.966, 2.081, 20.429], [2.457, 3.119, 24.136], [0.763, 5.903, 20.866], [7.697, 5.915, 20.899], [2.495, 2.152, 20.406], [5.958, 4.584, 22.744], [5.958, 7.11, 22.55], [4.072, 9.913, 18.901], [2.518, 6.078, 18.915], [2.663, 7.006, 15.4], [4.211, 0.749, 20.815], [7.708, 0.452, 23.034], [0.706, 5.704, 23.032], [0.822, 1.95, 16.0], [1.266, 5.191, 16.785], [7.707, 1.825, 24.504], [0.708, 0.454, 23.035], [0.781, 0.763, 20.95], [7.709, 5.701, 23.032], [9.46, 7.11, 22.55], [5.957, 8.367, 24.132], [2.458, 9.838, 22.745], [5.618, 0.971, 18.604], [3.18, 1.084, 15.393], [7.682, 10.01, 18.662], [9.73, 5.684, 14.86], [8.962, 0.389, 15.139], [0.418, 8.488, 20.383], [2.404, 0.826, 18.885], [3.066, 5.317, 15.394], [5.714, 6.112, 18.745], [8.188, 7.273, 16.34], [8.076, 6.345, 14.857], [7.711, 5.107, 12.843], [6.118, 3.308, 13.702], [5.119, 7.636, 16.7], [2.286, 8.744, 18.772], [5.246, 2.171, 16.002], [2.031, 4.065, 14.665], [0.558, 7.566, 16.873], [4.198, 5.951, 20.889], [7.761, 4.768, 18.34], [4.318, 5.259, 14.231]]}, "structure_after_r2SCAN": {"cell_angstrom": [10.5, 10.5, 30.0], "elements": "Si O Si O O O O O O Si O O O O Si Si O Si O Si O O O O Si O Si Si O O Si O O Si Si Si O O O Si O Si O O O Si Si Si Si O O O O O O O O O O O Si Si O O Si O O Si O O O O Hf O O O O O O O O O O O Hf Hf Hf O Hf O O O O O Hf Hf O O Hf O Hf O O O Hf O O O O Hf Hf O O Hf O O O O Hf Hf O O Hf Hf O O Hf O O Hf O O O Hf Hf O O O Hf O Hf O Hf O O Sr Sr O O O O Tc O O Tc O Sr Sr O O O Sr O Sr O", "tags": "111010101100101011100001100001100000100110101101111001101110001000011100111121222112111212221112212122221211222122212111211211122111122112212222111111111111111111111", "positions_angstrom": [[4.826, 9.682, 11.544], [10.435, 0.842, 10.348], [2.254, 8.668, 11.64], [9.895, 1.526, 6.366], [5.458, 3.857, 17.826], [2.95, 8.216, 5.644], [3.678, 8.887, 12.438], [3.954, 6.67, 9.069], [7.74, 1.558, 12.398], [8.912, 1.812, 13.554], [7.539, 0.433, 5.598], [5.524, 9.154, 5.569], [1.429, 7.279, 11.879], [8.316, 4.594, 8.01], [7.613, 10.548, 11.746], [4.426, 3.384, 8.892], [3.728, 2.326, 12.875], [7.212, 4.662, 9.167], [2.074, 2.257, 10.672], [0.412, 2.685, 6.909], [1.203, 8.597, 7.555], [1.874, 0.763, 8.533], [1.94, 2.366, 6.493], [7.322, 6.115, 9.966], [8.15, 5.372, 11.222], [10.326, 4.081, 6.344], [7.068, 9.426, 6.039], [8.041, 10.284, 8.639], [0.317, 2.795, 8.538], [5.212, 8.705, 10.306], [-0.066, 0.22, 11.839], [9.375, 7.399, 7.59], [2.1, 6.208, 7.138], [9.219, 7.242, 5.972], [4.06, 9.236, 6.299], [2.875, 1.327, 7.343], [10.359, 1.464, 12.866], [3.12, 4.274, 8.564], [8.546, 5.795, 5.647], [5.826, 2.579, 16.851], [6.197, 10.009, 12.342], [1.636, 7.568, 6.366], [9.059, 9.851, 12.09], [5.764, 4.244, 8.539], [7.824, 3.884, 10.502], [3.56, 2.029, 11.336], [8.265, 1.59, 6.475], [4.042, 8.267, 9.289], [0.469, 6.694, 10.669], [4.545, 3.034, 10.472], [7.514, 10.377, 10.146], [0.289, 7.352, 5.439], [3.415, 0.221, 6.3], [9.737, 5.814, 11.221], [2.657, 8.721, 10.054], [9.588, 9.929, 8.303], [6.582, 5.482, 15.075], [4.118, 0.523, 10.985], [10.201, 10.333, 16.796], [7.849, 1.303, 8.053], [10.303, 8.498, 8.353], [2.657, 5.803, 8.613], [1.426, 5.875, 9.665], [7.112, 9.356, 7.671], [8.732, 4.411, 6.466], [4.313, 8.902, 7.85], [8.168, 8.371, 5.438], [1.033, 1.718, 9.545], [1.275, 9.87, 12.116], [10.412, 8.016, 9.892], [4.19, 2.051, 7.989], [7.878, 3.098, 5.973], [9.446, 1.813, 16.373], [4.055, 3.75, 20.023], [9.43, 1.457, 18.374], [7.377, 1.226, 20.248], [0.458, 4.73, 23.915], [0.251, 3.726, 19.648], [3.96, 4.73, 23.915], [0.459, 9.979, 23.916], [9.211, 2.321, 21.906], [7.639, 8.781, 19.541], [9.699, 4.048, 16.95], [7.46, 9.978, 23.915], [9.064, 2.625, 19.931], [3.945, 5.219, 18.57], [5.746, 7.832, 19.684], [3.961, 9.978, 23.915], [2.176, 7.843, 19.794], [5.71, 10.296, 22.096], [5.708, 2.323, 21.906], [9.211, 10.295, 22.095], [7.09, 7.786, 13.363], [8.893, 3.322, 14.122], [-0.022, 4.332, 15.097], [2.209, 8.828, 23.486], [3.956, 7.538, 23.853], [3.728, 5.411, 16.196], [9.211, 3.579, 23.488], [9.623, 6.687, 18.017], [3.96, 6.164, 22.385], [7.462, 4.729, 23.916], [7.462, 7.537, 23.856], [3.961, 2.289, 23.863], [9.144, 7.536, 19.829], [2.209, 5.048, 22.097], [3.785, 10.18, 16.334], [5.525, 9.169, 18.092], [9.211, 5.043, 22.093], [5.71, 3.578, 23.489], [9.211, 8.828, 23.487], [7.438, 2.419, 16.728], [0.46, 7.537, 23.86], [3.961, 0.916, 22.39], [2.204, 7.574, 21.902], [2.308, 3.997, 18.216], [0.461, 2.288, 23.861], [3.912, 8.924, 19.936], [0.584, 10.572, 18.627], [0.628, 5.214, 18.293], [2.212, 2.326, 21.908], [7.459, 3.69, 19.605], [5.727, 2.554, 19.817], [2.21, 3.58, 23.49], [0.528, 6.349, 20.213], [7.453, 6.389, 20.229], [2.253, 2.613, 19.767], [5.711, 5.046, 22.098], [5.711, 7.572, 21.904], [3.863, 10.354, 18.339], [2.279, 6.553, 18.254], [2.497, 7.463, 14.776], [3.966, 1.203, 20.172], [7.461, 0.914, 22.388], [0.459, 6.165, 22.386], [0.618, 2.464, 15.476], [1.106, 5.652, 16.127], [7.46, 2.287, 23.858], [0.461, 0.916, 22.389], [0.566, 1.234, 20.315], [7.462, 6.163, 22.386], [9.213, 7.571, 21.904], [5.71, 8.829, 23.486], [2.211, 10.3, 22.098], [5.42, 1.419, 17.994], [2.905, 1.536, 15.112], [7.464, 10.439, 17.98], [9.427, 6.2, 14.453], [8.647, 0.827, 14.793], [0.188, 8.934, 19.757], [2.184, 1.295, 18.227], [2.824, 5.756, 14.765], [5.453, 6.578, 18.104], [7.712, 7.678, 15.897], [7.704, 6.668, 14.465], [7.537, 5.393, 12.681], [5.882, 3.575, 13.358], [4.892, 8.105, 16.089], [2.08, 9.205, 18.188], [5.059, 2.599, 15.466], [1.73, 4.593, 13.949], [0.485, 8.046, 16.319], [3.937, 6.41, 20.246], [7.517, 5.25, 17.74], [4.086, 5.618, 13.614]]}, "run_times": ["melt and quench of 2 cells with the learned potential PET-MAD, 64 runs (165 atoms): 2,570 to 5,866 s each on 4 vCPUs (AMD EPYC, Intel Xeon).", "r²SCAN relaxation, 127 runs (165 atoms): 171 to 1,228 s each on 16 vCPUs (AMD EPYC, Intel Xeon).", "HSE06 single point, 4 runs (165 atoms): 699 to 2,235 s each on 16 vCPUs (AMD EPYC, Intel Xeon)."]}